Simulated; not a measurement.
{"material": "amorphous Nb₀.₆Y₀.₄O₁.₈N₀.₂ on 4H-SiC", "family": "amorphous insulators on GaN and silicon carbide", "design": {"channel": "4H-SiC", "host": "Nb", "guest": "Y", "share": 0.4, "nitrogen": 0.1}, "what": "one cell of amorphous Nb₀.₆Y₀.₄O₁.₈N₀.₂", "formula": "Nb21Y14N7O63", "method": "Quenched from the melt with the learned potential PET-MAD, which also gave the vibrations, and relaxed with its cell in r²SCAN (our DFT code). The gap with vibrations is from one snapshot, so its difference from the gap at rest is noisy. A gap is at Γ. It passes over one filled level for every 20 anions, and up to as many empty ones that are spread over fewer than ten atoms. The optical permittivity is from r²SCAN in VASP.", "check_against_measurements": {"summary": "Barriers for holes were compared with 18 photoemission values from three groups, mostly of simple oxides on GaN. A change of insulator within one group's values was 0.63 eV off, against 1.03 eV for predicting no change, but among the metal oxides alone it was hardly better than predicting no change. Barriers for electrons failed the same check (1.6 eV off, no better than no change), and oxynitrides, the interface's own dipole and the other properties are unchecked.", "properties": {"barrier for holes": {"bar": "missed, with an error in a change of 0.63 eV, where 0.5 was allowed and predicting no change gives 1.03", "least_change_taken_as_resolved": "0.65 eV"}}, "failed": {"barrier for electrons": "an error in a change of 1.63 eV, against a bar of 0.50 and 1.60 for predicting no change"}}, "known_limit": "Against 12 measured cases on GaN and SiC, ten of this method's conduction edges were within about 0.8 eV, as often high as low. MgO's was about 3 eV too low, and that of an oxide of Al and Ti 1.5 eV too high. So a change in the barrier for electrons between insulators was no better than predicting none.", "caveats": ["By our own rule, a cell is partly crystallised if its cations' strongest Bragg peak is over half a perfect crystal's. Glassy ones have 0.15 to 0.4 of it, and some lie between.", "The hybrid's gaps of these glasses can miss those of real films by about 2 eV either way. Silica's is 9.9 eV against a measured 8.9 (Afanas'ev and Stesmans, 2000), and MgO's barriers on GaN are 2.3 eV for holes and 0.1 for electrons, against a measured 1.2 and 2.8 (Supardan and colleagues, 2019)."], "quench_ps": 13.8, "partly_crystallised": false, "gap_ev": {"r2scan": 3.224, "hse06": 4.191, "dielectric_dependent_pbe0": 4.81, "dielectric_dependent_pbe0_with_vibrations": 4.579}, "cations": {"Nb": {"anions_around": 5.476, "median_bond_angstrom": 1.979}, "Y": {"anions_around": 6.714, "median_bond_angstrom": 2.315}}, "largest_force_left_ev_angstrom": 0.04, "structure_from_learned_potential": {"lattice_angstrom": [[11.774, 0.0, 0.0], [0.0, 11.774, 0.0], [0.0, 0.0, 11.774]], "sites_fractional": [["O", 0.3853, 0.9757, 0.6317], ["O", 0.6373, 0.9191, 0.0598], ["O", 0.2636, 0.4008, 0.0846], ["O", 0.0529, 0.5224, 0.1645], ["O", 0.7711, 0.5709, 0.4967], ["O", 0.2135, 0.4397, 0.8282], ["O", 0.0643, 0.3211, 0.978], ["Y", 0.1511, 0.2301, 0.1194], ["Y", 0.6374, 0.8836, 0.2484], ["O", 0.0994, 0.1472, 0.4374], ["Nb", 0.8665, 0.562, 0.7803], ["O", 0.519, 0.5542, 0.3235], ["N", 0.4587, 0.0789, 0.046], ["Y", 0.0331, 0.757, 0.5868], ["Y", 0.8068, 0.3962, 0.5749], ["O", 0.997, 0.1316, 0.2086], ["Nb", 0.4954, 0.3057, 0.4829], ["O", 0.4393, 0.2922, 0.9487], ["O", 0.0472, 0.1409, 0.6901], ["O", 0.6162, 0.3114, 0.8084], ["Nb", 0.663, 0.2797, 0.2213], ["Nb", 0.5873, 0.5936, 0.1778], ["Nb", 0.4024, 0.1431, 0.6425], ["O", 0.7139, 0.6501, 0.1034], ["N", 0.4975, 0.4835, 0.0898], ["N", 0.4933, 0.7313, 0.1907], ["Nb", 0.0319, 0.051, 0.5688], ["O", 0.9657, 0.3771, 0.4715], ["O", 0.2596, 0.9263, 0.8596], ["N", 0.6125, 0.4079, 0.5465], ["Nb", 0.3861, 0.152, 0.9214], ["O", 0.6941, 0.709, 0.3304], ["O", 0.5105, 0.5008, 0.8529], ["O", 0.1678, 0.3461, 0.6128], ["Y", 0.1277, 0.4934, 0.9842], ["O", 0.4587, 0.5484, 0.648], ["Nb", 0.0341, 0.4855, 0.3177], ["N", 0.3689, 0.1757, 0.4885], ["O", 0.4785, 0.9533, 0.329], ["Nb", 0.964, 0.1979, 0.3398], ["O", 0.6789, 0.94, 0.449], ["O", 0.2662, 0.794, 0.3106], ["O", 0.5923, 0.2223, 0.3819], ["Y", 0.8491, 0.5311, 0.1012], ["Nb", 0.666, 0.1412, 0.7476], ["Nb", 0.5801, 0.404, 0.9622], ["Nb", 0.0789, 0.4664, 0.5728], ["O", 0.9097, 0.6996, 0.2166], ["O", 0.8187, 0.9233, 0.1944], ["O", 0.5003, 0.2965, 0.2121], ["Y", 0.1421, 0.2695, 0.8111], ["O", 0.1648, 0.4668, 0.4222], ["Nb", 0.6211, 0.069, 0.0415], ["Y", 0.225, 0.2875, 0.4249], ["O", 0.4399, 0.3169, 0.6539], ["O", 0.7042, 0.1011, 0.898], ["O", 0.8036, 0.2379, 0.3209], ["O", 0.8856, 0.7019, 0.705], ["N", 0.0561, 0.9014, 0.2457], ["O", 0.3072, 0.5527, 0.2484], ["O", 0.9031, 0.0974, 0.4659], ["O", 0.7109, 0.0066, 0.6801], ["Y", 0.4314, 0.1156, 0.2558], ["Nb", 0.9407, 0.8418, 0.1559], ["O", 0.7239, 0.4592, 0.9708], ["O", 0.1561, 0.9328, 0.5714], ["O", 0.884, 0.7814, 0.4655], ["O", 0.0048, 0.8277, 0.9974], ["O", 0.0642, 0.3225, 0.2821], ["O", 0.1067, 0.8194, 0.7607], ["Nb", 0.1469, 0.8112, 0.9205], ["Y", 0.5022, 0.8903, 0.5043], ["O", 0.609, 0.764, 0.5916], ["O", 0.1473, 0.6014, 0.6334], ["O", 0.6965, 0.4324, 0.2086], ["O", 0.6617, 0.2553, 0.0629], ["O", 0.2312, 0.1655, 0.9636], ["O", 0.7656, 0.2247, 0.6458], ["Y", 0.767, 0.8467, 0.6034], ["O", 0.8748, 0.5042, 0.2982], ["O", 0.498, 0.1115, 0.7953], ["Nb", 0.5562, 0.4278, 0.7044], ["O", 0.2247, 0.8489, 0.0637], ["Y", 0.3016, 0.5782, 0.7483], ["O", 0.9423, 0.9304, 0.6174], ["O", 0.2925, 0.2695, 0.2483], ["O", 0.7235, 0.5048, 0.7261], ["O", 0.4373, 0.7244, 0.4474], ["O", 0.3196, 0.761, 0.6852], ["Nb", 0.3724, 0.4131, 0.1961], ["Nb", 0.8369, 0.6555, 0.3805], ["Y", 0.5782, 0.6067, 0.5008], ["Nb", 0.2569, 0.8966, 0.7021], ["O", 0.939, 0.5614, 0.9274], ["Nb", 0.3885, 0.6851, 0.3012], ["O", 0.0078, 0.6051, 0.441], ["O", 0.2544, 0.0552, 0.2112], ["O", 0.6349, 0.093, 0.2061], ["O", 0.2018, 0.6653, 0.9108], ["O", 0.5651, 0.1461, 0.5938], ["Nb", 0.2085, 0.905, 0.2107], ["O", 0.3951, 0.3914, 0.403], ["Y", 0.7178, 0.1136, 0.4788], ["N", 0.9519, 0.4626, 0.6917], ["O", 0.2882, 0.16, 0.7543]]}, "structure_after_r2scan": {"lattice_angstrom": [[12.149, -0.094, 0.187], [-0.094, 11.938, 0.094], [0.187, 0.094, 11.247]], "sites_fractional": [["O", 0.3624, 0.9839, 0.6185], ["O", 0.6354, 0.9297, 0.0561], ["O", 0.262, 0.4201, 0.0887], ["O", 0.0258, 0.4972, 0.1702], ["O", 0.7576, 0.5974, 0.5131], ["O", 0.2074, 0.4411, 0.8188], ["O", 0.0738, 0.3119, 0.9763], ["Y", 0.1597, 0.2264, 0.1203], ["Y", 0.6394, 0.8897, 0.249], ["O", 0.1013, 0.1407, 0.4407], ["Nb", 0.8512, 0.5407, 0.7926], ["O", 0.52, 0.5691, 0.3302], ["N", 0.4581, 0.0877, 0.0468], ["Y", 0.0174, 0.7461, 0.6034], ["Y", 0.7934, 0.4134, 0.5421], ["O", 0.012, 0.1264, 0.2025], ["Nb", 0.4973, 0.3317, 0.4489], ["O", 0.4365, 0.3063, 0.9554], ["O", 0.0657, 0.1158, 0.6976], ["O", 0.6136, 0.3101, 0.8143], ["Nb", 0.6726, 0.2738, 0.2288], ["Nb", 0.5849, 0.6054, 0.1763], ["Nb", 0.4114, 0.1428, 0.623], ["O", 0.7156, 0.648, 0.0999], ["N", 0.508, 0.4809, 0.0964], ["N", 0.4959, 0.7378, 0.1796], ["Nb", 0.0338, 0.0352, 0.5703], ["O", 0.9436, 0.3418, 0.4422], ["O", 0.2517, 0.922, 0.8521], ["N", 0.6025, 0.4337, 0.5223], ["Nb", 0.3912, 0.1682, 0.9186], ["O", 0.6926, 0.715, 0.3281], ["O", 0.5267, 0.4983, 0.8539], ["O", 0.1506, 0.3408, 0.6091], ["Y", 0.1184, 0.4857, 0.9854], ["O", 0.4541, 0.5409, 0.6536], ["Nb", 0.0131, 0.4596, 0.3331], ["N", 0.3847, 0.1897, 0.4649], ["O", 0.4845, 0.9593, 0.3329], ["Nb", 0.9703, 0.1888, 0.3401], ["O", 0.6867, 0.9334, 0.4451], ["O", 0.2714, 0.7983, 0.318], ["O", 0.6284, 0.2439, 0.401], ["Y", 0.8469, 0.5313, 0.105], ["Nb", 0.6583, 0.1423, 0.7373], ["Nb", 0.5969, 0.4031, 0.9628], ["Nb", 0.0761, 0.4761, 0.591], ["O", 0.9106, 0.6966, 0.2157], ["O", 0.8217, 0.9205, 0.1969], ["O", 0.508, 0.3075, 0.2573], ["Y", 0.1496, 0.2624, 0.8048], ["O", 0.1469, 0.4651, 0.4217], ["Nb", 0.6145, 0.0773, 0.0376], ["Y", 0.2214, 0.2896, 0.4247], ["O", 0.4731, 0.3027, 0.6332], ["O", 0.7033, 0.1111, 0.8921], ["O", 0.8143, 0.2179, 0.295], ["O", 0.8711, 0.6838, 0.7213], ["N", 0.0539, 0.8955, 0.2629], ["O", 0.3178, 0.5663, 0.2478], ["O", 0.9074, 0.086, 0.4688], ["O", 0.7353, 0.0219, 0.6732], ["Y", 0.4256, 0.1165, 0.2603], ["Nb", 0.9441, 0.8442, 0.1635], ["O", 0.7411, 0.467, 0.9435], ["O", 0.1469, 0.9161, 0.5584], ["O", 0.8909, 0.7805, 0.4641], ["O", 0.0078, 0.829, 0.0005], ["O", 0.0787, 0.3112, 0.2825], ["O", 0.1074, 0.8066, 0.7626], ["Nb", 0.1492, 0.8075, 0.9283], ["Y", 0.5096, 0.9053, 0.5171], ["O", 0.6055, 0.7805, 0.6133], ["O", 0.1482, 0.6016, 0.6456], ["O", 0.7114, 0.4203, 0.1976], ["O", 0.6429, 0.2599, 0.0589], ["O", 0.2394, 0.1636, 0.9585], ["O", 0.7348, 0.2417, 0.6254], ["Y", 0.7666, 0.8511, 0.6059], ["O", 0.8578, 0.5084, 0.3218], ["O", 0.4996, 0.117, 0.7925], ["Nb", 0.5613, 0.426, 0.6974], ["O", 0.2256, 0.8534, 0.0705], ["Y", 0.3042, 0.5815, 0.7578], ["O", 0.9424, 0.9181, 0.6322], ["O", 0.3031, 0.2709, 0.2375], ["O", 0.7147, 0.4898, 0.7125], ["O", 0.4449, 0.741, 0.4502], ["O", 0.32, 0.758, 0.6768], ["Nb", 0.3728, 0.4224, 0.197], ["Nb", 0.8281, 0.6638, 0.3806], ["Y", 0.5731, 0.6275, 0.5135], ["Nb", 0.2482, 0.886, 0.6896], ["O", 0.9438, 0.5492, 0.9299], ["Nb", 0.3937, 0.6961, 0.3025], ["O", 0.9886, 0.5763, 0.4746], ["O", 0.2537, 0.0538, 0.2261], ["O", 0.6333, 0.0998, 0.2093], ["O", 0.2005, 0.6626, 0.9233], ["O", 0.5618, 0.0911, 0.5844], ["Nb", 0.2041, 0.9063, 0.2242], ["O", 0.3751, 0.4096, 0.3949], ["Y", 0.7272, 0.1073, 0.4725], ["N", 0.9385, 0.4531, 0.6882], ["O", 0.3075, 0.1843, 0.7432]]}, "run_times": ["r²SCAN and HSE06 on the channel's crystal in our DFT code (8 atoms): 8 s on 16 vCPUs (Intel Xeon).", "melt, quench and vibrations of the glass with PET-MAD, 6 runs (105 atoms): 1,678 to 1,770 s each on 4 vCPUs (AMD EPYC).", "r²SCAN relaxation of the glass in our DFT code, 6 runs (105 atoms): 185 to 627 s each on 16 vCPUs (AMD EPYC, Intel Xeon).", "levels of the glass in our DFT code, once with HSE06 and twice with dielectric-dependent PBE0, 6 runs (105 atoms): 272 to 821 s each on 16 vCPUs (AMD EPYC, Intel Xeon).", "melt and quench of the insulator on the channel with PET-MAD, 10 runs (275 atoms): 678 to 1,442 s each on 16 vCPUs (AMD EPYC, Intel Xeon).", "r²SCAN relaxation of the stack in our DFT code, 10 runs (371 atoms): 176 to 492 s each on 16 vCPUs (AMD EPYC, Intel Xeon)."]}